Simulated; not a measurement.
{"formula": "KInH", "space_group": "R-3m", "property": "optical response and colour of a metal", "method": {"name": "r²SCAN+rVV10", "program": "dft", "known_error": "In our tests on 21 metals, its reflectance near 633 nm missed the measured one by 4 percentage points in the median, but by 19 to 28 in copper, TiN and AuAl₂, and in an earlier test by 38 in VN."}, "notes": ["The spectrum is that of independent particles, without local fields or spin–orbit coupling. The free electrons' damping isn't calculated, but taken as 0.1 eV. The transitions between bands are smeared by 0.1 eV, and their lifetimes, which would smooth peaks and dips, are left out.", "A reflectance is a flat surface's at normal incidence, and the colour is that of its mirror reflection in daylight. They and ε are means over polarisations. The film is free-standing and has that mean ε, and the sunlight is AM1.5G. The sphere is far smaller than the wavelength, and a value for a range is a mean over photon energy."], "caution": "Some of these results are doubtful; see the notes after them.", "structure": {"cell": {"a": 5.085, "c": 20.745}, "sites": [["K", "6c", 0, 0, 0.1002], ["In", "6c", 0, 0, 0.3234], ["H", "6c", 0, 0, 0.231]], "relaxed_in": "r²SCAN+rVV10", "starting_structure": "a guess, made by putting other elements into another crystal's structure, and relaxing or resizing it with learned potentials"}, "values": {"unscreened_plasma_energy_of_free_electrons_eV": null, "polarisation_of_plasmon_and_onset": "none, as they are those of the mean ε", "lowest_plasmon_eV": null, "interband_onset_eV": null, "reflectance_percent": {"450 nm": 37, "550 nm": 41, "633 nm": 35, "650 nm": 34}, "permittivity_at_633_nm": {"ε1": 7.6, "ε2": 9.8}, "interband_ε2": {"0.5 eV": 9.2, "0.75 eV": 6.3, "1 eV": 5.3, "1.25 eV": 6.9, "1.5 eV": 9.2, "2 eV": 11, "3 eV": 5.9, "5 eV": 7.0}, "colour_CIELAB": {"L*": 69, "a*": -5, "b*": 2, "C*": 6}, "sunlight_absorbed_by_an_opaque_piece_percent": 65, "daylight_through_a_10_nm_film_percent": 40, "width_of_hyperbolic_range_eV": 0.0, "absorption_of_a_small_sphere_in_water_um2_per_um3": {"400 to 700 nm": 16, "700 to 1350 nm": 3.4}, "mean_interband_ε2_from_800_to_2500_nm": 7.0}, "ground_state": {"method": "r²SCAN+rVV10", "program": "dft", "energy_above_hull_meV_per_atom": 0, "magnetic_order": "none"}, "notes_on_the_results": {"notes": ["In this method it is a semimetal, whose few free carriers depend on how the Fermi level is smeared. Their plasma energy comes out about 0.5 eV (0.6 across c and 0.0 along c), which is too rough to count as a value, and the plasmon gets none either.", "Up to 8 eV, the mean ε₂ of the transitions between bands has local peaks of 12 at 2.2 eV, 7.0 at 5.0 eV and 2.7 at 6.8 eV. It is already over 1 at 0.3 eV, the lowest energy that is looked at, so no onset is given.", "At 633 nm, by axis, ε is 8.1 + 14i across c and 6.6 + 0.43i along c. Depending on the polarisation, it reflects 43% across c and 19% along c, a contrast of 24 points.", "Between 0.5 and 5 eV, a small sphere of it in water absorbs with its most prominent peak at 4.64 eV, where its cross-section for each volume is 114 μm² per μm³ and ε is −2.2 + 2.4i for the polarisation that absorbs most. The sphere's plasmon needs ε₁ near −3.5 and a small ε₂.", "From 2.25 eV to 5.04 eV, ε₁ is negative for one polarisation and positive for another, and that is the widest of several such stretches. But to count as hyperbolic it has to be larger in size than ε₂ in both, and no such range is 0.05 eV wide. Within that stretch it comes nearest at 4.64 eV, where ε is −2.2 + 2.4i across c and 6.1 + 5.8i along c.", "The remaining notes are on the crystal's structure and ground state.", "The ground state's bands, in r²SCAN+rVV10, touch or overlap only slightly, and that functional can close a real gap."]}, "run_times": {"this_property": ["r²SCAN+rVV10 single point with independent-particle optics (6 atoms, 500 k-points, 68 bands, k·p interpolation between the k-points): 49 s on 4 vCPUs (Intel Xeon)."]}}